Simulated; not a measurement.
{"conductor": "RuAl (CsCl type)", "boundary": "Σ9 (221)[1-10] symmetric tilt boundary", "disorientation_deg": 38.9, "guest": "Cu in place of Ru", "series": ["The resistance that guests add to the Σ9 (221)[1-10] symmetric tilt boundary of RuAl (CsCl type)", "The resistance that Cu adds to conductors' grain boundaries"], "method": "Landauer transmission at zero bias between two semi-infinite perfect crystals, from plane-wave PAW DFT in our DFT code, in r²SCAN, PBEsol and LAK (the meta-GGA of Lebeda, Aschebrock and Kümmel), all on one structure. The junction's potential comes from a slab of 97 atoms, with about 15 Å or more of each crystal, k-points that span 38 Å or more, a Gaussian smearing of 0.1 eV and no search for lower electronic states. Each crystal's potential comes from a bulk run of its own. The plane waves fade out smoothly around 450 eV in r²SCAN, 360 eV in PBEsol and 570 eV in LAK. The conductance per area, G, is averaged over the electrons' energies at 300 K, with the atoms at rest, and is summed over 865 inequivalent k-points in r²SCAN, which the program refined. With G₁ and G₂ the perfect crystals' ballistic conductances, the specific resistance is 1/G − (1/G₁ + 1/G₂)/2, a formula that takes the arriving electrons' directions to be randomised. 1 fΩ m² is 10⁻¹⁵ Ω m². Those sizes and methods are of the cell with 3.75 guests per nm². The clean boundary has the same cutoffs, in its own repeat.", "structure_found_by": "The clean boundary is flat, ordered and at 0 K. 1,009 trials on interatomic potentials, ranked by the learned potential PET-MAD, proposed its forms, at the crystal's own composition. r²SCAN relaxed the best in a periodic bicrystal, whose boundaries are about 12 Å apart, and this is the lowest that ended soundly, or the simplest that ties with it. It was then set between two perfect crystals at r²SCAN's lattice, which were held at the offset of that bicrystal's grains, and r²SCAN relaxed the 19 Å between them again, in a slab with about 7 Å or more of each. At 1.25 guests per nm², a learned potential proposed the guest's sites, r²SCAN relaxed 4 of them, and the lowest sound one was taken. Each denser cell starts from that site in a smaller repeat, with no new search, so it needn't be the lowest form at its coverage, and whether it would form wasn't calculated. Every cell was relaxed as a bicrystal with guests at one of its two boundaries, whose grains could part and slide, and then between perfect crystals as the clean one was. The guests are an ordered array, and not a random one. The dilute guest had no moment over 0.1 μB, so no cell has spin.", "tests": "On 15 ordered grain boundaries in 11 conductors, 25 Å of each crystal in the slab changed the resistance by at most 0.5%. Relaxing a region about 10 Å thicker around each of those boundaries changed its resistance by at most 2%. As a second code, SIESTA with TBtrans repeated 200 of our smaller ordered boundaries in PBEsol, on the same structures and by the same formula. Of those, 95 had a guest, and 183 were drawn at random. It gave no result on 2 more. Our DFT code's whole resistance differed from SIESTA's by a median 1.3%, and by at most 20%. In seven null tests, in which the guest was the host's own atom in a shaken supercell, the resistance came within 1.5% of the clean boundary's, and our margin for a real change is twice that. Without the refined run, what the guests add in the main method moved by a median 0.2% of the clean boundary's resistance, and by at most 3%, in 51 cells of 19 cases. A null test at copper's coherent twin was then 3.6% off, so without that run the margin is 7% at a boundary that reflects under a tenth.", "lab_check": "We found no usable measurement of what a known amount of an impurity adds to a boundary's resistance. On elemental metals' clean boundaries this method missed its lab check, as in earlier studies, since real polycrystals resisted up to several times as much.", "the_dilute_site": {"about": "In r²SCAN, PBEsol and RPBE, on r²SCAN's structures, scaled to each method's lattice, at a fixed length and at 0 K. A negative energy favours the boundary over the guest's lowest such site in the bulk. In 20 tests, twice the area moved such an energy by about 0.04 eV on average (3 to 6% of the mean size), and by 0.2 eV at most. The lab check above isn't of these energies.", "sort": "in place of Ru", "distance_from_the_boundary's_plane_A": 3.15, "segregation_energy_eV": {"r²SCAN": -0.18, "PBEsol": -0.17, "RPBE": -0.18}}, "by_coverage": [{"guests_per_nm2": 1.25, "guests'_spacing_along_their_rows_and_between_those_A": [8.9, 8.9], "doubts": ["Some of these results are doubtful; see the notes after them."], "results": {"r²SCAN": {"specific_resistance_fOhm_m2": 1.07, "conductance_per_fOhm_m2": 0.5579, "perfect_crystal's_ballistic_conductance_per_fOhm_m2": 1.38, "percent_of_channels_reflected": 59.5, "program's_estimate_of_the_k_sum's_error_in_the_conductance_percent": 0.9}, "PBEsol": {"specific_resistance_fOhm_m2": 1.02, "conductance_per_fOhm_m2": 0.573, "perfect_crystal's_ballistic_conductance_per_fOhm_m2": 1.38, "percent_of_channels_reflected": 58.4, "program's_estimate_of_the_k_sum's_error_in_the_conductance_percent": 0.9}, "LAK": {"specific_resistance_fOhm_m2": 1.13, "conductance_per_fOhm_m2": 0.5374, "perfect_crystal's_ballistic_conductance_per_fOhm_m2": 1.38, "percent_of_channels_reflected": 61.0, "program's_estimate_of_the_k_sum's_error_in_the_conductance_percent": 0.9}}, "clean_boundary's_specific_resistance_fOhm_m2": {"r²SCAN": 0.85, "PBEsol": 0.819, "LAK": 0.901}, "added_resistance_fOhm_m2": {"r²SCAN": 0.217, "PBEsol": 0.2, "LAK": 0.234}, "added_as_percent_of_the_clean": {"r²SCAN": 25, "PBEsol": 24, "LAK": 26}, "agreement": "All 3 methods with a value have it raise the resistance, by 24% to 26%.", "in_r²SCAN": {"guest's_neighbours_within_1.25_times_its_shortest_bonds_A": {"Al": [2.63, 2.64, 2.65, 2.68, 2.68, 2.69, 2.69], "Ru": [2.75, 2.75, 2.83, 2.9, 2.9, 2.95]}, "widening_over_the_clean_boundary_A": 0.02, "grains'_slide_from_the_start_A": 0.02, "largest_change_in_a_distance_under_3.5_A_from_the_start_A": 0.03, "guest's_Bader_charge_e": -0.48}, "notes_on_the_results": {"doubts": ["In r²SCAN and PBEsol and LAK this cell or the clean one lacks the second, refined self-consistent run, so their difference is less sure."]}}, {"guests_per_nm2": 3.75, "guests'_spacing_along_their_rows_and_between_those_A": [4.2, 6.3], "doubts": ["Some of these results are doubtful; see the notes after them."], "results": {"r²SCAN": {"specific_resistance_fOhm_m2": 1.41, "conductance_per_fOhm_m2": 0.4684, "perfect_crystal's_ballistic_conductance_per_fOhm_m2": 1.38, "percent_of_channels_reflected": 66.0, "program's_estimate_of_the_k_sum's_error_in_the_conductance_percent": 0.8}, "PBEsol": {"specific_resistance_fOhm_m2": 1.37, "conductance_per_fOhm_m2": 0.4768, "perfect_crystal's_ballistic_conductance_per_fOhm_m2": 1.38, "percent_of_channels_reflected": 65.4, "program's_estimate_of_the_k_sum's_error_in_the_conductance_percent": 0.8}, "LAK": {"specific_resistance_fOhm_m2": 1.47, "conductance_per_fOhm_m2": 0.4559, "perfect_crystal's_ballistic_conductance_per_fOhm_m2": 1.38, "percent_of_channels_reflected": 66.9, "program's_estimate_of_the_k_sum's_error_in_the_conductance_percent": 0.8}}, "clean_boundary's_specific_resistance_fOhm_m2": {"r²SCAN": 0.85, "PBEsol": 0.819, "LAK": 0.901}, "added_resistance_fOhm_m2": {"r²SCAN": 0.56, "PBEsol": 0.552, "LAK": 0.567}, "added_as_percent_of_the_clean": {"r²SCAN": 66, "PBEsol": 67, "LAK": 63}, "agreement": "All 3 methods with a value have it raise the resistance, by 63% to 67%.", "in_r²SCAN": {"guest's_neighbours_within_1.25_times_its_shortest_bonds_A": {"Al": [2.59, 2.64, 2.65, 2.65, 2.66, 2.67, 2.67], "Ru": [2.82, 2.82, 2.88, 2.9, 2.91, 2.99]}, "widening_over_the_clean_boundary_A": 0.02, "grains'_slide_from_the_start_A": 0.03, "largest_change_in_a_distance_under_3.5_A_from_the_start_A": 0.21, "guest's_Bader_charge_e": -0.52}, "notes_on_the_results": {"doubts": ["In r²SCAN and PBEsol and LAK this cell or the clean one lacks the second, refined self-consistent run, so their difference is less sure."]}}], "the_boundary": {"about": "In r²SCAN, for the clean boundary in the periodic bicrystal. A bond joins unlike atoms within 3.23 Å. An atom is disturbed if its neighbours lie, as a root mean square, over a tenth of the shortest bond from their places in either grain.", "lattice_constants_A": [2.983, 2.983, 2.983], "energy_J_m2": 1.582, "excess_volume_A3_per_A2": 0.28, "repeat's_area_A2": 26.7, "the_boundary's_plane_is": "a mirror", "disturbed_atoms_per_nm2": 41.2, "net_bonds_missing_per_nm2": 7.5, "shortest_distances_A": {"bicrystal": {"Al–Al": 2.75, "Al–Ru": 2.34, "Ru–Ru": 2.53}, "bulk": {"Al–Al": 2.98, "Al–Ru": 2.58, "Ru–Ru": 2.98}}}, "structure_at_3.75_guests_per_nm2": {"guest's_place_among_the_atoms_between_counted_from_0": 12, "repeat_in_the_plane_A": [[4.2186, 0.0, 0.0], [2.1093, 6.328, 0.0]], "lower_crystal": {"fills_the_heights_below_A": 2.873, "vectors_A": [[4.2186, 0.0, 0.0], [-2.1093, 6.328, 0.0], [0.0, -2.8124, 0.9943]], "atoms_A": [["Ru", 2.109, -0.001, 6.105], ["Al", 2.109, -0.704, 8.591]]}, "atoms_between_A": [["Ru", 4.219, 2.118, 3.123], ["Al", 2.109, 0.72, 3.621], ["Ru", 2.109, 5.63, 4.091], ["Al", 4.218, 4.203, 4.639], ["Ru", 2.109, 2.827, 5.128], ["Al", 4.218, 1.417, 5.614], ["Ru", 4.218, 6.308, 6.076], ["Al", 2.109, 4.928, 6.553], ["Ru", 4.218, 3.535, 7.219], ["Al", 2.109, 2.059, 7.538], ["Ru", 4.218, 0.665, 8.085], ["Al", 4.218, 5.716, 8.528], ["Cu", 2.109, 4.182, 9.108], ["Al", 4.218, 2.66, 9.619], ["Ru", 2.109, 1.459, 10.035], ["Al", 2.108, 6.309, 10.58], ["Ru", 4.218, 4.765, 10.892], ["Al", 2.108, 0.594, 12.208], ["Ru", 4.218, 2.131, 12.212], ["Al", 2.108, 3.528, 12.347], ["Ru", 4.218, 4.805, 13.488], ["Al", 4.218, 0.077, 13.889], ["Ru", 2.109, 1.442, 14.396], ["Al", 4.218, 2.732, 14.862], ["Ru", 2.109, 4.239, 15.18], ["Al", 4.218, 5.678, 15.91], ["Ru", 4.218, 0.721, 16.375], ["Al", 2.109, 2.155, 16.851], ["Ru", 4.218, 3.54, 17.313], ["Al", 2.109, 4.923, 17.787], ["Ru", 2.109, 0.024, 18.352], ["Al", 4.218, 1.446, 18.834], ["Ru", 2.109, 2.844, 19.322], ["Al", 4.218, 4.235, 19.811], ["Ru", 2.109, 5.648, 20.308], ["Al", 2.109, 0.731, 20.823], ["Ru", 4.219, 2.135, 21.317]], "upper_crystal": {"fills_the_heights_above_A": 21.56, "vectors_A": [[-4.2186, 0.0, 0.0], [2.1093, -6.328, 0.0], [0.0, 2.8124, 0.9943]], "atoms_A": [["Ru", 2.109, 0.024, 18.329], ["Al", 2.109, 0.727, 20.814]]}}, "run_times": ["r²SCAN relaxation between two leads, in our DFT code (65 atoms): 10 s on one H200.", "r²SCAN relaxation of a bicrystal and its third vector, in our DFT code (144 atoms): 15 s on one H100.", "r²SCAN relaxation of a bicrystal and its third vector, in our DFT code (144 atoms): 50 s on 32 vCPUs (AMD EPYC 9755).", "r²SCAN relaxation between two leads, in our DFT code, 2 runs (65 to 195 atoms): 10 to 20 s each on one H100.", "r²SCAN transmission in our DFT code, 2 runs (97 to 291 atoms): 73 to 329 s each on one H100.", "PBEsol transmission in our DFT code, 2 runs (97 to 291 atoms): 69 to 315 s each on one H100.", "LAK transmission in our DFT code, 2 runs (97 to 291 atoms): 100 to 411 s each on one H100.", "r²SCAN transmission in our DFT code (97 atoms): 387 s on 32 vCPUs (Intel Xeon).", "PBEsol transmission in our DFT code (97 atoms): 504 s on 32 vCPUs (AMD EPYC 9755).", "LAK transmission in our DFT code (97 atoms): 640 s on 32 vCPUs (AMD EPYC 9755).", "r²SCAN relaxation of a bicrystal and its third vector, in our DFT code, 2 runs (48 atoms): 22 to 82 s each on 16 vCPUs (Intel Xeon 6975P-C)."]}